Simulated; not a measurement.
{"formula": "C13H13BrN2O2", "space_group": "P2_1", "property": "Bader charges", "method": {"name": "r²SCAN+rVV10, with Bader's analysis of the density", "program": "our DFT code", "known_error": "In our tests on over 100 crystals, our DFT code's and VASP's mean charges of an element differed by 0.01 e in the median, and by about 0.3 e at most, in perchlorates, where our DFT code's match a calculation with all the electrons."}, "notes": ["Sites are numbered by element in the order of the structure's list, and are given only where an element's atoms differ by 0.05 e or more.", "A Bader charge is not an oxidation state: in a salt it's usually smaller, and in an alloy it also counts how the atoms share the space.", "Our own script averages the atoms' charges, and gives any maximum of the density on a bond between two like atoms of a non-metal or metalloid to those atoms.", "The remaining notes are on the crystal's structure and ground state.", "In a crystal of molecules, the gap in r²SCAN+rVV10 was typically 35 to 45% narrower than by G₀W₀ in our tests."], "values": {"mean_charges_e": {"C": 0.28, "H": 0.1, "O": -1.2, "N": -1.22, "Br": -0.09}, "charges_of_unlike_sites_e": {"C1": 0.0, "C2": -0.13, "C3": 0.41, "C4": 0.0, "C5": -0.04, "C6": -0.03, "C7": -0.02, "C8": 1.61, "C9": 0.4, "C10": 0.39, "C11": 0.01, "C12": 0.95, "C13": 0.12, "H1": 0.07, "H2": 0.05, "H3": 0.09, "H4": 0.07, "H5": 0.06, "H6": 0.06, "H7": 0.08, "H8": 0.07, "H9": 0.06, "H10": 0.03, "H11": 0.07, "H12": 0.13, "H13": 0.43, "O1": -1.16, "O2": -1.24, "N1": -1.32, "N2": -1.12}, "mean_basin_volumes_Å3": {"C": 9.1, "H": 6.0, "O": 15.5, "N": 18.0, "Br": 35.3}}, "structure": {"cell": {"a": 10.312, "b": 5.587, "c": 11.038, "beta": 108.85}, "sites": [["C", "2a", 0.0041, 0, 0.3712], ["C", "2a", 0.0089, 0.2209, 0.3152], ["C", "2a", 0.0937, 0.3534, 0.015], ["C", "2a", 0.1084, 0.8287, 0.766], ["C", "2a", 0.1223, 0.3869, 0.6553], ["C", "2a", 0.2335, 0.7132, 0.7904], ["C", "2a", 0.242, 0.4913, 0.7358], ["C", "2a", 0.3093, 0.1673, 0.0892], ["C", "2a", 0.3786, 0.3685, 0.7608], ["C", "2a", 0.3825, 0.9287, 0.1253], ["C", "2a", 0.3989, 0.858, 0.2646], ["C", "2a", 0.4348, 0.6688, 0.6167], ["C", "2a", 0.4517, 0.4223, 0.6608], ["H", "2a", -0.0086, 0.3117, 0.0158], ["H", "2a", 0.0918, 0.4037, 0.9188], ["H", "2a", 0.0966, 0.9164, 0.4334], ["H", "2a", 0.102, 1.0003, 0.8092], ["H", "2a", 0.1273, 0.214, 0.6123], ["H", "2a", 0.1378, 0.498, 0.0816], ["H", "2a", 0.3271, 0.7931, 0.8526], ["H", "2a", 0.3206, 0.7925, 0.061], ["H", "2a", 0.3252, 0.9418, 0.3031], ["H", "2a", 0.3619, 0.1735, 0.7551], ["H", "2a", 0.3898, 0.664, 0.2692], ["H", "2a", 0.412, 0.3063, 0.5775], ["H", "2a", 0.4666, 0.3694, 0.9593], ["O", "2a", 0.1733, 0.1388, 0.0545], ["O", "2a", 0.3635, 0.3598, 0.0899], ["N", "2a", 0.4198, 0.8631, 0.5788], ["N", "2a", 0.4794, 0.445, 0.8804], ["Br", "2a", 0.1794, 0.3838, 0.3512]], "relaxed_in": "r²SCAN+rVV10", "starting_structure": "a measured one from the Crystallography Open Database"}, "ground_state": {"method": "r²SCAN+rVV10", "program": "our DFT code", "energy_above_hull_meV_per_atom": 266, "magnetic_order": "none"}, "notes_on_the_results": {"notes": ["The remaining notes are on the crystal's structure and ground state.", "Its volume ends 6% smaller than in the measured structure from which it began. The calculation leaves out thermal and zero-point expansion."]}, "run_times": {"this_property": ["Our DFT code, r²SCAN+rVV10 single point with Bader charges (62 atoms, 72 k-points): 42 s on 16 vCPUs (AMD EPYC)."]}}